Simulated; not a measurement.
{"formula": "BiW4O12", "space_group": "Fmmm", "property": "plasma frequency and Fermi velocity", "method": {"name": "r²SCAN+U (U = 3 eV on W)", "program": "The DFT code and BoltzTraP2 26.3.1", "known_error": "In our tests on 28 metals, its plasma frequencies missed the measured ones by 13% in the median and were mostly too high, most of all in the magnets Fe and FeSn, at 1.7 and 2.6 times the measured."}, "notes": ["BoltzTraP2 interpolated the bands from 215 irreducible k-points. The sums over the Fermi surface are at 300 K, without spin–orbit coupling. The plasma frequency is Drude's, unscreened. All electrons are taken to have one mean free path λ, which isn't calculated. Correlations that make electrons heavier are left out.", "These figures depend on the U, and this method can leave a real Mott insulator metallic.", "These are the figures of the magnetic order that is given, and can change much with that order.", "The remaining notes are on the crystal's structure and ground state.", "The magnetic orders were compared without spin–orbit coupling, which is strong on W, and can change which is lowest.", "r²SCAN+U can choose the wrong magnetic order, or give one to a crystal that really has none.", "A U can give moments to a compound with one d electron that really has none, as it does the metal SrVO₃, and VO₂, whose ions really pair.", "With a U, an order of the d orbitals can distort a crystal far more than it really does."], "caution": "The crystal's structure or ground state is in some doubt; see the notes after the results.", "structure": {"cell": {"a": 7.527, "b": 10.849, "c": 11.085}, "sites": [["Bi", "4a", 0, 0, 0], ["W", "8d", 0.25, 0, 0.25], ["W", "8e", 0.25, 0.25, 0], ["O", "8h", 0, 0.2804, 0], ["O", "8i", 0, 0, 0.278], ["O", "32p", 0.2096, 0.1248, 0.1203]], "relaxed_in": "r²SCAN+U (U = 3 eV on W)", "starting_structure": "a calculated one from the Alexandria database"}, "values": {"plasma_frequency_eV": 2.88, "rms_fermi_velocity_1e5_m_per_s": 6.18, "resistivity_times_mean_free_path_1e-16_ohm_m2": 39.2, "lowest_plasma_frequency_eV": 2.23, "highest_plasma_frequency_eV": 3.85, "resistivity_times_mean_free_path_along_best_axis_1e-16_ohm_m2": 23.3, "resistivity_times_mean_free_path_along_worst_axis_1e-16_ohm_m2": 60.6}, "ground_state": {"method": "r²SCAN+U", "program": "dft", "energy_above_hull_meV_per_atom": 81, "magnetic_order": "antiferromagnetic"}, "notes_on_the_results": {"notes": ["The plasma frequency is 3.85 eV along a, 2.26 along b and 2.23 along c, with a root mean square of 2.88. On their own k-mesh, these sums have 0.11 states per eV and atom at the Fermi level.", "The resistivity times λ is 23.3 × 10⁻¹⁶ Ω m² along a, 58.7 along b and 60.6 along c, with a harmonic mean of 39.2.", "The remaining notes are on the crystal's structure and ground state.", "The crystal's relaxation began in space group I4/mmm with 17 atoms in the primitive cell, and didn't keep that symmetry.", "The crystal comes out as a metal with its U, which suits insulators: a U favours moments, and an order of charges or orbitals that would open a gap can be missed."]}, "run_times": {"this_property": ["r²SCAN+U single point with band energies, 5 runs (34 atoms, 200 k-points, spin-polarised): from 1.7 min (bands at 88 k-points) to 5.0 min (bands at 320 k-points) on 16 vCPUs (Intel Xeon), summing to 13 min.", "BoltzTraP2, band interpolation and Boltzmann transport, 3 runs (34 atoms, 10 bands): from 8 s (39 irreducible k-points) to 8 s (215 irreducible k-points) on 4 vCPUs (AMD EPYC), summing to 24 s.", "Together these used 3.6 vCPU-hours."]}}